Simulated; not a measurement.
{"formula": "Au2HfTe3", "space_group": "P2_1/m", "property": "plasma frequency and Fermi velocity", "method": {"name": "r²SCAN+rVV10", "program": "The DFT code and BoltzTraP2 26.3.1", "known_error": "In our tests on 28 metals, its plasma frequencies missed the measured ones by 13% in the median and were mostly too high, most of all in the magnets Fe and FeSn, at 1.7 and 2.6 times the measured."}, "notes": ["BoltzTraP2 interpolated the bands from 10200 irreducible k-points. The sums over the Fermi surface are at 300 K, without spin–orbit coupling. The plasma frequency is Drude's, unscreened. All electrons are taken to have one mean free path λ, which isn't calculated. Correlations that make electrons heavier are left out."], "caution": "Some of these results are doubtful; see the notes after them.", "structure": {"cell": {"a": 7.79, "b": 4.048, "c": 10.685, "beta": 103.71}, "sites": [["Au", "2e", 0.0639, 0.25, 0.4267], ["Au", "2e", 0.5957, 0.25, 0.0886], ["Hf", "2e", 0.2257, 0.25, 0.71], ["Te", "2e", 0.5864, 0.25, 0.8158], ["Te", "2e", 0.6922, 0.25, 0.4739], ["Te", "2e", 0.954, 0.25, 0.1637]], "relaxed_in": "r²SCAN+rVV10", "starting_structure": "a calculated one from the Alexandria database"}, "values": {"plasma_frequency_eV": 0.88, "rms_fermi_velocity_1e5_m_per_s": 2.51, "resistivity_times_mean_free_path_1e-16_ohm_m2": 181, "lowest_plasma_frequency_eV": 0.56, "highest_plasma_frequency_eV": 1.22, "resistivity_times_mean_free_path_along_best_axis_1e-16_ohm_m2": 99.1, "resistivity_times_mean_free_path_along_worst_axis_1e-16_ohm_m2": 351}, "ground_state": {"method": "r²SCAN+rVV10", "program": "dft", "energy_above_hull_meV_per_atom": 66, "magnetic_order": "none"}, "notes_on_the_results": {"notes": ["The plasma frequency is 1.22 eV along b, 0.71 at 3° from the normal to the bc plane and 0.56 at 3° from c, with a root mean square of 0.88. On their own k-mesh, these sums have 0.13 states per eV and atom at the Fermi level.", "The resistivity times λ is 99.1 × 10⁻¹⁶ Ω m² along b, 276 at 12° from the normal to the bc plane and 351 at 12° from c, with a harmonic mean of 181.", "In this method it has few carriers, whose number rests on a slight overlap of the bands, so these figures are only rough.", "The remaining notes are on the crystal's structure and ground state.", "Another structure of this formula, one built by analogy with a form of Cu₂HfTe₃, in space group C2/m, lies 21 meV per atom below the crystal.", "The ground state's bands, in r²SCAN+rVV10, touch or overlap only slightly, and that functional can close a real gap."]}, "run_times": {"this_property": ["r²SCAN+rVV10 single point with band energies, 20 runs (12 atoms, 140 k-points): from 23 s (bands at 72 k-points) to 2.2 min (bands at 1,275 k-points) on 16 vCPUs (Intel Xeon), summing to 27 min.", "BoltzTraP2, band interpolation and Boltzmann transport, 4 runs (12 atoms, 5 bands): from 3 s (72 irreducible k-points) to 8 s (1,254 irreducible k-points) on 4 vCPUs (AMD EPYC), summing to 18 s.", "BoltzTraP2, band interpolation and Boltzmann transport, 2 runs (12 atoms, 5 bands): 19 s (3,597 irreducible k-points) and 4.0 min (10,200 irreducible k-points) on 32 vCPUs (AMD EPYC).", "Together these used 9.6 vCPU-hours."]}}